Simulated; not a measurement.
{"formula": "RbKPu2Cl8", "space_group": "P2/m", "property": "magnetic ground state among collinear orders", "method": {"name": "r²SCAN+rVV10", "program": "dft", "known_error": "On compounds of Ce, Yb and the actinides in our tests, it told rightly whether a magnet has a net moment or is an antiferromagnet in 29 of 41, and gave moments to 30 of 43 that have no magnetic order."}, "notes": ["The moments are spins alone, and a site's is that within a sphere whose radius is about 0.4 of its atom's shortest bond.", "The values with spin–orbit coupling rest on a further run, with no atom moved and the spins started along c. All the others leave it out. A small change in an actinide's spin doesn't show that the coupling matters little.", "A partly filled 5f shell has several states in r²SCAN, and a calculation can end in one that is up to 0.1 eV per atom above the lowest, with another gap and another ranking of the magnetic orders.", "The moments on plutonium are the spins alone, without the orbital moment, which opposes the spin and is usually as large or larger. The real moments on plutonium, and their order, may be quite different, or they may vanish. With five 5f electrons plutonium's real moment is about 1 μB at most, and with six it is zero, so a larger spin here doesn't mean a larger real moment.", "r²SCAN puts the filled 5f levels of plutonium too high and the empty ones too low, so the real gap may be much wider than r²SCAN's, as it was by 1.5 to 2 eV in our tests of three dioxides.", "With spin–orbit coupling a gap in r²SCAN+rVV10 is usually too narrow, so it needn't be nearer the real one than the gap without."], "caution": "Some of these results are doubtful; see the notes after them.", "structure": {"cell": {"a": 6.111, "b": 8.634, "c": 7.506, "beta": 89.92}, "sites": [["Rb", "1a", 0, 0, 0], ["K", "1b", 0, 0.5, 0], ["Pu", "2l", 0.5, 0.2521, 0.5], ["Cl", "2m", 0.2595, 0, 0.6216], ["Cl", "2n", 0.2574, 0.5, 0.6296], ["Cl", "4o", 0.2743, 0.2586, 0.1983]], "relaxed_in": "r²SCAN+rVV10", "starting_structure": "a calculated one from the Alexandria database"}, "values": {"magnetic_order": "antiferromagnetic", "kind_of_order_is_decided_in_this_method": true, "net_moment_μB_per_formula_unit": 0.0, "site_moments_μB": {"Pu": [4.68, -4.68]}, "with_spin_orbit": {"sizes_of_spin_moments_μB": {"Pu": 4.51}}, "without_it_on_the_same_k_points": {"sizes_of_spin_moments_μB": {"Pu": 4.68}}, "list_of_orders": [{"order": "spins opposed in all of the Pu–Pu pairs at 4.28 Å, all at 4.35 Å, none at 6.11 Å, all at 7.46 Å and all at 7.51 Å", "energy_meV_per_magnetic_atom": -1.2}, {"order": "spins opposed in all of the Pu–Pu pairs at 4.28 Å, all at 4.35 Å, all at 6.11 Å, none at 7.46 Å and none at 7.51 Å", "energy_meV_per_magnetic_atom": -1.1}, {"order": "spins opposed in all of the Pu–Pu pairs at 4.28 Å, all at 4.35 Å, all at 6.11 Å, none at 7.46 Å and all at 7.51 Å", "energy_meV_per_magnetic_atom": -1.0}, {"order": "the ground state's order (spins opposed in all of the Pu–Pu pairs at 4.28 Å, all at 4.35 Å, none at 6.11 Å, all at 7.46 Å and none at 7.51 Å)", "energy_meV_per_magnetic_atom": -0.9}, {"order": "parallel spins", "energy_meV_per_magnetic_atom": 0}]}, "ground_state": {"method": "r²SCAN+rVV10", "program": "dft", "energy_above_hull_meV_per_atom": 102}, "notes_on_the_results": {"notes": ["By their coarse meshes of k-points, the list's energies can be several meV off.", "Spins are opposed in all of the Pu–Pu pairs at 4.28 Å and in all at 4.35 Å. The spins form alternating (010) layers, 4.4 Å apart.", "This is the lowest state found from 21 collinear starts. The list's distances and energies, per Pu, are from rougher runs with fewer k-points, on the structure relaxed from parallel spins. With the full k-points, and relaxed only where that promised a gain, this state lies 1.2 meV per Pu below parallel spins. Relaxing this order promised next to no gain, so its structure is the one to which the parallel start relaxed. The list leaves out further states, from −0.6 up."]}}